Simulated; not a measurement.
{"formula": "Sr3(PO4)2", "space_group": "R-3m", "property": "phonon spectrum", "method": {"name": "harmonic phonons by finite displacements in r²SCAN", "program": "The DFT code for the forces and phonopy 4.13 for the interpolation, with our own scripts for the force constants and sums", "known_error": "In our tests of r²SCAN on insulators without moments, the highest optical frequency at Γ, without any longitudinal shift, was typically 1.3% from the measured one (91 crystals) and the entropy at 298 K 1.2% (62), with nine in ten within about 6 and 4%, but one soft polar mode was 30% too low."}, "notes": ["The force constants are from frozen waves at 4 distinct wavevectors, on a superlattice that is at least 10 Å across.", "The LO–TO splitting is from Born charges and ε∞ found by perturbation theory with r²SCAN.", "The optical frequencies at Γ are without the shift of the longitudinal modes.", "The sums over the modes are given whether or not the crystal survives to each temperature, and leave out anharmonicity and thermal expansion.", "An instability between the calculated wavevectors could be missed, as could a weak one to a uniform strain.", "The Debye temperature is that of a Debye spectrum with the same mean frequency, and can lie far from the usual one, which rests on the sound waves.", "The dispersion's lines are in the reciprocal axes of the conventional cell, and run from Γ up to the wave that doubles the primitive cell. A point with * is interpolated, which is least sure for the lowest branches, and can make a real mode imaginary. At ζ = 0 the longitudinal modes have their shift for that direction.", "Wavevectors q are in the reciprocal axes of the conventional cell.", "The remaining notes are on the crystal's structure and ground state.", "The gap in r²SCAN is typically 20 to 30% too narrow, by our tests."], "structure": {"cell": {"a": 5.391, "c": 19.821}, "sites": [["Sr", "3a", 0, 0, 0], ["Sr", "6c", 0, 0, 0.2066], ["P", "6c", 0, 0, 0.4067], ["O", "6c", 0, 0, 0.3294], ["O", "18h", 0.156, 0.844, 0.5668]], "relaxed_in": "r²SCAN", "starting_structure": "a measured one from the Crystallography Open Database"}, "values": {"has_imaginary_modes": false, "highest_frequency_cm-1": 1155, "optical_frequencies_at_gamma_cm-1": [65, 65, 120, 131, 131, 140, 140, 145, 158, 168, 168, 190, 204, 217, 217, 218, 218, 242, 409, 409, 440, 440, 553, 553, 555, 563, 563, 617, 946, 952, 997, 997, 1005, 1005, 1064, 1071], "highest_longitudinal_frequency_at_gamma_cm-1": 1155, "frequencies_at_zone_boundary_cm-1": {"q = (0, 0, 3/2)": [45, 45, 75, 75, 83, 83, 118, 127, 145, 145, 159, 160, 170, 172, 172, 212, 212, 223, 223, 236, 278, 413, 413, 439, 439, 551, 551, 564, 564, 604, 607, 947, 950, 995, 995, 1008, 1008, 1073, 1155], "q = (1/2, 0, 1/2)": [60, 83, 95, 101, 103, 121, 125, 141, 142, 155, 161, 180, 192, 201, 202, 203, 228, 235, 236, 253, 264, 406, 406, 433, 467, 549, 557, 564, 572, 580, 601, 938, 941, 994, 1006, 1026, 1046, 1068, 1099], "q = (0, 1/2, 1)": [63, 75, 89, 96, 110, 117, 127, 145, 158, 164, 170, 172, 176, 191, 202, 218, 226, 231, 235, 248, 270, 402, 436, 437, 442, 547, 555, 566, 576, 577, 601, 939, 940, 995, 1005, 1034, 1049, 1074, 1091]}, "dispersion_cm-1": {"(ζ, 0, 0)": {"ζ = 0": [0, 0, 0, 65, 81, 120, 131, 140, 140, 145, 158, 168, 168, 186, 190, 204, 217, 218, 218, 242, 282, 409, 409, 440, 441, 553, 555, 563, 563, 573, 617, 946, 952, 997, 997, 1005, 1064, 1071, 1094], "ζ = 3/4*": [57, 77, 78, 84, 95, 115, 134, 138, 144, 149, 150, 181, 181, 185, 189, 209, 213, 225, 229, 245, 270, 410, 414, 436, 451, 550, 551, 564, 567, 589, 606, 940, 946, 994, 1007, 1016, 1036, 1065, 1123], "ζ = 3/2": [63, 75, 89, 96, 110, 117, 127, 145, 158, 164, 170, 172, 176, 191, 202, 218, 226, 231, 235, 248, 270, 402, 436, 437, 442, 547, 555, 566, 576, 577, 601, 939, 940, 995, 1005, 1034, 1049, 1074, 1091]}, "(ζ, ζ, 0)": {"ζ = 0": [0, 0, 0, 65, 81, 120, 131, 140, 140, 145, 158, 168, 168, 186, 190, 204, 217, 218, 218, 242, 282, 409, 409, 440, 441, 553, 555, 563, 563, 573, 617, 946, 952, 997, 997, 1005, 1064, 1071, 1094], "ζ = 1/3*": [63, 73, 94, 107, 110, 125, 142, 143, 157, 160, 168, 174, 187, 193, 200, 223, 231, 232, 235, 250, 253, 403, 419, 439, 455, 545, 557, 569, 574, 578, 599, 937, 939, 1001, 1003, 1042, 1057, 1065, 1077], "ζ = 1/2": [63, 75, 89, 96, 110, 117, 127, 145, 158, 164, 170, 172, 176, 191, 202, 218, 226, 231, 235, 248, 270, 402, 436, 437, 442, 547, 555, 566, 576, 577, 601, 939, 940, 995, 1005, 1034, 1049, 1074, 1091]}, "(0, 0, ζ)": {"ζ = 0": [0, 0, 0, 65, 65, 120, 131, 131, 140, 140, 145, 158, 168, 168, 191, 217, 217, 218, 218, 242, 294, 409, 409, 440, 440, 553, 553, 563, 563, 587, 617, 949, 952, 997, 997, 1005, 1005, 1071, 1155], "ζ = 3/4*": [40, 40, 57, 57, 81, 113, 113, 119, 143, 143, 150, 158, 171, 171, 188, 214, 214, 222, 222, 238, 287, 411, 411, 440, 440, 552, 552, 564, 564, 593, 615, 948, 951, 996, 996, 1006, 1006, 1072, 1155], "ζ = 3/2": [45, 45, 75, 75, 83, 83, 118, 127, 145, 145, 159, 160, 170, 172, 172, 212, 212, 223, 223, 236, 278, 413, 413, 439, 439, 551, 551, 564, 564, 604, 607, 947, 950, 995, 995, 1008, 1008, 1073, 1155]}}, "density_of_states": {"bin_width_cm-1": 100, "percent_of_modes": [11, 27, 16, 0, 10, 13, 2, 0, 0, 8, 12, 1]}, "mean_frequency_cm-1": 428, "mean_frequency_by_element_cm-1": {"Sr": 131, "P": 644, "O": 484}, "debye_temperature_of_the_mean_frequency_K": 820, "widest_gap_cm-1": 320, "branch_groups": [{"branches": 21, "range_cm-1": [0, 294], "kinetic_energy_percent": {"O": 48, "Sr": 43}}, {"branches": 4, "range_cm-1": [402, 467], "kinetic_energy_percent": {"O": 99}}, {"branches": 6, "range_cm-1": [545, 617], "kinetic_energy_percent": {"O": 77, "P": 23}}, {"branches": 2, "range_cm-1": [937, 952], "kinetic_energy_percent": {"O": 98}}, {"branches": 6, "range_cm-1": [994, 1155], "kinetic_energy_percent": {"O": 57, "P": 43}}], "zero_point_energy_meV_per_atom": 79.5, "vibrational_free_energy_meV_per_atom": {"50 K": 79, "100 K": 77, "200 K": 67, "298 K": 49, "600 K": -39, "1000 K": -208}, "vibrational_entropy_J_per_K_mol_atoms": {"50 K": 1.7, "100 K": 6.0, "200 K": 14.1, "298 K": 20.5, "600 K": 34.5, "1000 K": 46.2}, "isochoric_heat_capacity_J_per_K_mol_atoms": {"50 K": 3.8, "100 K": 8.9, "200 K": 14.4, "298 K": 17.6, "600 K": 22.1, "1000 K": 23.8}, "isochoric_specific_heat_at_298_K_J_per_g_K": 0.504, "mean_on_site_force_constant_N_per_m": {"Sr": 108, "P": 1014, "O": 317}, "rms_displacement_along_one_axis_at_298_K_Å": {"Sr": 0.092, "P": 0.07, "O": 0.101}, "rms_displacement_along_one_axis_at_0_K_Å": {"Sr": 0.042, "P": 0.04, "O": 0.061}, "rms_displacement_by_axis_at_298_K_Å": {"Sr": {"c": 0.074, "perpendicular to c": 0.1}, "P": {"c": 0.067, "perpendicular to c": 0.071}, "O": {"c": 0.091, "perpendicular to c": 0.105}}}, "measured": ["The measured highest Raman-active phonon that isn't an LO mode is 1071 cm⁻¹, at room temperature, by Raman spectroscopy, on a powder (Zhai et al., Solid State Communications, 2011).", "A measured frequency includes anharmonicity, which a harmonic one leaves out, and a mode that the measurement doesn't see can lie higher.", "Measured: standard entropy 70 cal/(mol K)."], "ground_state": {"method": "r²SCAN", "program": "dft", "energy_above_hull_meV_per_atom": 0, "magnetic_order": "none"}, "notes_on_the_results": {"notes": ["The zone's boundary is listed only where a wave doubles the cell. The softest mode there has 52% of its kinetic energy on O and 43% on Sr, and moves the atoms mostly perpendicular to c. O moves furthest."]}, "run_times": {"this_property": ["r²SCAN single point, 13 runs (13 atoms, 128 k-points): 8 to 22 s each on 4 vCPUs (AMD EPYC), summing to 3.5 min.", "r²SCAN single point, 32 runs (26 atoms, 64 k-points): 11 to 22 s each on 16 vCPUs (AMD EPYC), summing to 8.0 min.", "r²SCAN DFPT permittivity and Born charges with their ground state (13 atoms, 108 k-points, further k-points of its own for the field's response): 9 s on 16 vCPUs (AMD EPYC).", "phonopy, phonon spectrum and thermal properties from given force constants (13 atoms): 4 s on 4 vCPUs (AMD EPYC).", "phonopy, phonon density of states from given force constants (13 atoms): 3 s on 4 vCPUs (AMD EPYC).", "phonopy, phonon dispersion from given force constants (13 atoms): 2 s on 4 vCPUs (AMD EPYC).", "Together these used 2.4 vCPU-hours."]}}